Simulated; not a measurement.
{"formula": "W2MnB2", "space_group": "P4/mbm", "property": "surface energy and work function", "of": {"face": "(1 0 0)", "termination": "half a plane of Mn, with B at 0.66 Å beneath it as cut"}, "method": {"name": "r²SCAN on a slab", "program": "dft", "known_error": "In our r²SCAN tests on four faces of Fe and Ni, work functions were 0.25 to 1.0 eV too low, and Fe's mean surface energy matched measurement; other magnets' are untested."}, "notes": ["The slab was started in the crystal's magnetic order, and no other was tried at the face.", "The surface stress is rough: in our test on one face of a metal, it went from 0.8 to 1.9 N/m with the mesh and the thickness.", "The moments are sizes, for each element's outermost atoms, however deep those lie. Each is within a sphere whose radius is about 0.4 of its atom's shortest bond, so a change in that bond at the face changes the value by that alone.", "The cut leaves half of one plane on each side, and a face that ends in a whole plane can have very different values.", "The slab is bare and stoichiometric. A learned potential (PET-OMat) chose its cut and starting positions, from which r²SCAN relaxed it. A reconstruction may have been missed, and no other thickness was tried.", "The values leave out spin–orbit coupling.", "The remaining notes are on the crystal's structure and ground state.", "r²SCAN can give a metal moments that are too large, or that the real one lacks, and can choose the wrong order."], "caution": "The crystal's structure or ground state is in some doubt; see the notes after the results.", "structure": {"cell": {"a": 5.789, "c": 3.165}, "sites": [["W", "4g", 0.1776, 0.6776, 0], ["Mn", "2b", 0, 0, 0.5], ["B", "4h", 0.3869, 0.8869, 0.5]], "relaxed_in": "r²SCAN", "starting_structure": "a measured one from the Crystallography Open Database", "slab": {"atoms": 40, "thickness_A": 11.6, "surface_cell": {"a": 3.17, "b": 11.58, "gamma": 90.0}}}, "values": {"surface_energy_J_per_m2": 3.27, "work_function_eV": 4.33, "tensile_surface_stress_averaged_over_directions_N_per_m": 3.8, "outer_atoms_move_out_from_slab_middle_A": {"Mn": 0.14}, "moment_within_spheres_of_topmost_atoms_μB": {"Mn": 3.94}, "their_moment_within_spheres_in_the_crystal_μB": {"Mn": 2.43}}, "ground_state": {"method": "r²SCAN", "program": "dft", "energy_above_hull_meV_per_atom": 0, "magnetic_order": "antiferromagnetic"}, "notes_on_the_results": {"notes": ["The cut breaks 21.8 W–B (2.34 Å), 21.8 W–Mn (2.65 Å), 16.4 W–W (2.91 to 3.01 Å), 10.9 Mn–B (2.33 Å) and 5.5 B–B (1.85 Å) bonds per nm², for the two new faces together.", "Another cut of this face gives 3.28 J/m², as the mean of its two sides.", "The remaining notes are on the crystal's structure and ground state.", "Learned potentials relaxed some other structures of this formula and put them higher, and DFT didn't calculate them, so one may still be lower."]}, "run_times": {"this_property": ["The learned potential PET-OMat, first guess at the structure, which DFT may not use (10 atoms): 8 s on 4 vCPUs (AMD EPYC).", "The learned potential PET-OMat, screening and relaxations of candidate slabs, 3 runs (at most 96 atoms): from 39 s (1 face) to 1.7 min (11 faces) on 16 vCPUs (Intel Xeon), summing to 3.1 min.", "r²SCAN relaxation in a fixed cell, 5 runs (spin-polarised, cell with vacuum): from 74 s (40 atoms, 48 k-points, 5 steps) to 3.8 min (60 atoms, 30 k-points, 6 steps) on 16 vCPUs (AMD EPYC), summing to 10 min.", "r²SCAN single point, 10 runs (spin-polarised): from 30 s (10 atoms, 2,016 k-points) to 3.4 min (60 atoms, 63 k-points, cell with vacuum) on 16 vCPUs (AMD EPYC), summing to 14 min.", "Together these used 7.2 vCPU-hours.", "These runs were for 5 cuts of its faces together."]}}